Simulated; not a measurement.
{"formula": "RbClF6", "space_group": "R-3", "property": "effective masses", "method": {"name": "r²SCAN without spin–orbit coupling or phonons, as the bare bands' conductivity masses, averaged over each edge's carriers at 300 K", "program": "The DFT code and BoltzTraP2 26.3.1"}, "notes": ["A carrier's mass is the harmonic mean over directions.", "The distance to the next band is the least at one k-point, among the states within 0.1 eV of the edge.", "Coordinates of k are in the reciprocal axes of the conventional cell.", "The remaining notes are on the crystal's structure and ground state.", "The gap of a halide in r²SCAN is typically 25 to 35% too narrow, by our tests."], "caution": "Some of these results are doubtful; see the notes after them.", "structure": {"cell": {"a": 7.541, "c": 7.437}, "sites": [["Rb", "3a", 0, 0, 0], ["Cl", "3b", 0, 0, 0.5], ["F", "18f", 0.0582, 0.2155, 0.6414]], "relaxed_in": "r²SCAN", "starting_structure": "a calculated one from the Alexandria database"}, "values": {"electron_mass_mₑ": 7.3, "electron_masses_by_direction_mₑ": {"in the ab plane": 8.2, "along c": 5.9}, "electron_density_of_states_mass_mₑ": 19, "effective_density_of_conduction_states_at_300_K_per_cm3": 2.1e+21, "conduction_bottom_at": "zone-boundary point k = (0.5, 0, 0.5)", "distance_to_the_next_conduction_band_eV": 0.0, "hole_mass_mₑ": 14, "hole_masses_by_direction_mₑ": {"in the ab plane": 19, "along c": 9.2}, "hole_density_of_states_mass_mₑ": 18, "effective_density_of_valence_states_at_300_K_per_cm3": 2e+21, "valence_top_at": "near k = (0, 0, 0.87)", "distance_to_the_next_valence_band_eV": 1.46}, "ground_state": {"method": "r²SCAN", "program": "dft", "energy_above_hull_meV_per_atom": 0, "magnetic_order": "none"}, "notes_on_the_results": {"on_the_method": {"known_error": "We have no test on bands as narrow as its electrons' and holes', whose masses depend strongly on the functional, and whose real carriers often hop as small polarons."}}, "run_times": {"this_property": ["r²SCAN single point with band energies, 2 runs (8 atoms, 81 k-points): 6 s (bands at 1 k-point) and 12 s (bands at 90 k-points) on 4 vCPUs (Intel Xeon).", "r²SCAN single point with band energies, 3 runs (8 atoms, 81 k-points): from 6 s (bands at 307 k-points) to 12 s (bands at 320 k-points) on 16 vCPUs (Intel Xeon), summing to 26 s.", "BoltzTraP2, band interpolation and Boltzmann transport (8 atoms, 4 bands, 357 irreducible k-points): 6 s on 4 vCPUs (AMD EPYC).", "Together these used 8.5 vCPU-minutes."]}}